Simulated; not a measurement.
{"material": "amorphous Zn₆₄Al₃₁In₅ oxide", "nominal_atomic_percent": {"Al": 14.22, "In": 2.29, "O": 54.13, "Zn": 29.36}, "how_its_cells_were_made": "The learned potential PET-MAD-S 1.6 cooled 6 melts of about 97 atoms (starting temperature 2900 to 3500 K) at 64 to 77 K/ps, with its pressure corrected to DFT's, to 45% of their starting temperature, and then to 300 K in a few ps. VASP, in r²SCAN+rVV10 without spin, then relaxed each glass's atoms and volume at 0 K. Springs kept the hot anions from pairing. So fast a quench leaves more disorder than a real glass has, and the composition may really crystallise or unmix.", "cell": "Number 4 of 6. One cell's values scatter about the glass's.", "atoms_in_the_cell": {"Al": 13, "In": 3, "O": 52, "Zn": 28}, "structure": {"method": "A learned potential's quench, last relaxed in r²SCAN+rVV10 by our DFT code.", "cubic_cell_side_angstrom": 10.5, "positions_angstrom": {"Al": [[8.66, 7.32, 1.03], [2.2, 4.99, 7.62], [5.23, 5.78, 6.88], [6.49, 3.68, 8.82], [5.75, 8.58, 7.6], [8.46, 9.29, 7.72], [8.99, 9.83, 2.52], [4.53, 8.14, 5.22], [6.29, 8.35, 2.68], [1.18, 0.48, 4.1], [10.27, 5.36, 5.39], [5.68, 0.89, 8.21], [3.58, 2.6, 9.04]], "In": [[7.49, 3.63, 5.19], [2.78, 0.4, 6.54], [0.45, 10.23, 8.92]], "O": [[0.79, 4.64, 6.63], [2.42, 0.69, 2.87], [1.57, 5.49, 9.16], [2.01, 8.09, 2.37], [0.27, 7.02, 5.06], [8.24, 0.73, 1.58], [9.14, 6.4, 2.55], [5.75, 7.36, 6.27], [6.49, 2.35, 7.62], [0.09, 4.26, 4.04], [7.15, 1.6, 4.49], [5.56, 4.53, 5.65], [3.12, 3.5, 7.61], [4.87, 7.96, 9.04], [1.56, 9.56, 5.13], [4.79, 8.22, 1.66], [4.33, 1.32, 5.42], [4.69, 5.12, 1.87], [3.48, 6.12, 7.19], [9.91, 6.51, 0.02], [8.15, 3.4, 9.35], [5.06, 1.87, 2.11], [7.46, 5.95, 0.42], [5.16, 9.3, 4.02], [5.98, 0.17, 9.76], [7.31, 8.51, 1.05], [3.93, 1.06, 8.28], [3.49, 3.77, 4.14], [1.74, 8.55, 9.38], [8.84, 9.75, 6.08], [1.6, 1.78, 5.16], [6.16, 5.3, 8.27], [10.08, 8.46, 7.91], [8.51, 5.47, 5.45], [1.15, 1.14, 7.69], [6.28, 10.18, 7.05], [3.85, 8.99, 6.68], [2.65, 2.9, 0.04], [6.35, 6.7, 3.42], [10.03, 0.33, 3.57], [9.9, 8.73, 1.43], [5.1, 3.19, 9.75], [7.84, 8.92, 3.52], [9.08, 2.5, 6.26], [7.33, 8.17, 8.37], [8.78, 0.18, 8.85], [1.88, 5.43, 1.89], [10.15, 3.65, 0.95], [0.53, 0.58, 0.33], [3.13, 10.09, 0.61], [3.61, 6.94, 4.35], [7.53, 3.8, 2.96]], "Zn": [[0.54, 2.66, 6.47], [10.43, 8.7, 5.93], [9.69, 1.82, 0.86], [3.51, 6.7, 1.91], [4.52, 3.39, 1.09], [6.46, 6.83, 9.56], [3.85, 1.89, 3.59], [1.35, 9.16, 0.84], [3.6, 9.59, 2.5], [3.1, 7.81, 8.23], [0.49, 6.8, 2.03], [9.01, 4.81, 10.23], [8.14, 6.98, 4.23], [4.73, 9.35, 10.45], [6.63, 5.31, 2.03], [8.86, 0.86, 5.1], [9.35, 4.4, 2.6], [8.49, 1.97, 8.02], [0.43, 7.09, 9.03], [1.87, 7.73, 4.3], [1.85, 4.28, 3.47], [5.96, 0.25, 5.16], [7.62, 10.17, 10.49], [4.74, 5.33, 3.91], [1.4, 4.44, 0.27], [2.31, 1.25, 0.93], [4.08, 3.18, 5.94], [6.91, 1.92, 2.53]]}}, "density": {"method": "The volume that VASP's r²SCAN+rVV10 gave after the learned potential's quench.", "known_error": "It was 4% from the measured density (root mean square) in 45 oxide glasses and dense films.", "g_per_cm3": 4.82}, "thermal_conductivity": {"method": "Calculated by the harmonic theory of Allen and Feldman, in r²SCAN+rVV10 without spin, by our plane-wave PAW DFT code. That relaxed the cell's atoms again at its volume, to 0.003 eV/Å, and found its force constants by perturbation theory, at 500 eV and Γ. They were interpolated to 4×4×4 wavevectors, with the long-ranged forces of the Born charges. A mode's diffusivity sums its couplings to the others by the heat flux, and we gave that sum's delta function a Gaussian's standard deviation of 1.2 meV, which is four spacings of the lower half of the modes. The modes have Bose–Einstein statistics, and the structure is frozen at every temperature. Anharmonicity, the long free paths of sound waves, any electrons' heat and a film's interfaces are left out.", "known_error": "It usually reads low, and it failed its check on films. For about 55 bulk oxide glasses at room temperature, it gave a median 0.8 of the measured value, and 0.65 to 1.1 for eight in ten. About a quarter of those were measured as diffusivities, which we multiplied by our own heat capacities. For 19 oxide and nitride films the median was 0.8 too, but that range was 0.5 to 1.6, and it predicted the changes between one laboratory's films no better than assuming none. In–Zn and In–Ga–Zn oxides read 0.45 to 0.75, and no oxide of Hf or Zr could be checked. Other temperatures are nearly unchecked, and the cold values can be much lower still, as Si₃N₄'s was at 100 K.", "at_300_k_w_per_m_k": 0.784, "along_x_y_and_z_at_300_k_w_per_m_k": [0.865, 0.794, 0.692], "by_temperature_w_per_m_k": {"100 K": 0.429, "150 K": 0.57, "200 K": 0.667, "250 K": 0.736, "300 K": 0.784, "400 K": 0.844, "500 K": 0.877, "600 K": 0.897}}, "dielectric_response": {"method": "Perturbation theory in r²SCAN+rVV10 by our DFT code, on a shifted 2×2×2 mesh, with the ions' part from the harmonic modes at Γ. One soft mode can dominate that part in a cell.", "known_error": "These weren't themselves checked against measurements. In 356 oxide cells both constants were a median 2% above those of a method in VASP, whose static constant erred by about 25% against measured oxides. That one was 1.6 to 1.8 times too high for five of nine films with much La or Zr, and only 0.4 to 0.6 of the four highest measured constants, those of Nb₂O₅, SrTa₂O₆, LaLuO₃ and a bismuth borate.", "electronic_dielectric_constant": 3.61, "static_dielectric_constant": 10.6, "mean_born_charges_e": {"Al": 2.67, "In": 3.12, "O": -1.95, "Zn": 2.05}}, "run_times": ["r²SCAN+rVV10 relaxation, perturbation theory with a field and Allen–Feldman sums in our DFT code (96 atoms): 416 s on 16 vCPUs (AMD EPYC)."]}